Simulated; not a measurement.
{"material": "amorphous SiO₂/largely crystalline HfO₂ with an oxide layer of 75% La and 25% Sn", "family": "dipole layers between amorphous silica and largely crystalline hafnia", "design": {"dopant": "Sn", "codopant": "La", "share": 75}, "added_cations_1e14_per_cm2": {"La": 5.44, "Sn": 1.81}, "method": "Learned potentials made this structure. NEP89 quenched the two films, and PET-MAD relaxed them, and then, with every mass set to 25 u, melted the middle of the stack at 5000 K, held it at 3200 K for 4.5 ps, cooled it to 1400 K in 9 ps and then to 100 K, and relaxed it. r²SCAN at 500 eV (PAW, Γ point, dipole correction) then relaxed it for up to 12 steps, towards 0.12 eV/Å. Atoms tagged 0 stayed where the potentials put them, and those tagged 2 moved as one body. The undoped stacks' and crystalline oxides' values were calculated beforehand in the DFT code, with the same PAW files. A threshold shift is the vacuum step of a blank, which is the same stack with a layer of HfO₂, less this stack's.", "check_against_measurements": "This method missed its check: for six elements, differences between mean shifts were 0.32 V off, where 0.25 was allowed and predicting no change gives 0.44. That supports a large change's direction, and not its size. The other quantities are unchecked. No measured shift was compared for Sn.", "limits": "There is no silicon channel, gate metal or fixed charge, and the layer was put at the interface by hand. The potentials have no explicit long-range electrostatics. PET-MAD's energies favour large dipoles more than r²SCAN's do, so it probably exaggerates differences between layers. The slab's free faces can set its gap. The melt's height is fixed by an assumed volume for each oxide, which the added thickness mostly repeats.", "note": "This is one small glass. Its step scatters from glass to glass by 0.6 to 1.2 V, depending on the layer, so only the mean of many is a prediction. A state's shares are as the DFT code divides it among the atoms, and another division would give other shares.", "zero_of_the_shifts": "The blank only adds HfO₂ to HfO₂, which should shift nothing, yet its vacuum step lies 0.26 ± 0.05 V from that of the stack with no layer, for an unknown cause. So the zero of these shifts is unsure by about that much, and those from the blank were mostly more negative than the measured ones.", "threshold_shift_of_all_cells_V": {"mean": -0.511, "standard_error": 0.065, "cells": 123, "mean_from_the_stack_with_no_layer": -0.237}, "r2SCAN": {"vacuum_step_hafnia_less_silica_eV": -1.189, "slab_gap_eV": 3.82, "highest_filled_state_shares": {"Si": 0.0, "O": 0.95, "Hf": 0.05, "La": 0.0, "Sn": 0.0}, "lowest_empty_state_shares": {"Si": 0.0, "O": 0.48, "Hf": 0.38, "La": 0.1, "Sn": 0.03}, "threshold_shift_V": -0.412, "largest_force_left_eV_per_angstrom": 0.316, "dopants": {"La": {"effective_coordination_number": 6.12, "oxygen_bond_angstrom": 2.485, "share_of_its_oxygens_on_Si": 0.33, "share_of_its_oxygens_on_Hf": 0.59}, "Sn": {"effective_coordination_number": 4.71, "oxygen_bond_angstrom": 2.007, "share_of_its_oxygens_on_Si": 0.33, "share_of_its_oxygens_on_Hf": 0.44}}, "Si_O_Si_bridges": 42, "oxygens_on_one_Si": 12, "O_O_bonds": 0}, "structure_from_the_learned_potentials": {"cell_angstrom": [10.5, 10.5, 29.0], "elements": "Si Si Si Si O Si O O O O O O O O Si O Si O O O O Si Si O Si O Si Si O Si O Si O O Si O O Si Si O Si O O O Si O Si O O O O O O O O Si O O O Si O O O O O O Si O O O Si O O O O Hf Hf Hf O O Hf O Hf O Hf O O Hf O O Hf Hf O O Hf Hf O O Hf Hf O O O O Hf O O Hf O Hf O O Hf O O O O O O O Hf O O O O Hf Hf O O O O O Hf Hf O O O O O O O O Hf Hf O O O O La O O O O La La La O O O Sn La Sn O O La", "tags": "101101010100101010011001100100000010100100011100110111110010110101011110122222222111122111122121111111221112212121212212111211212211122212122222111111111111111111111", "positions_angstrom": [[5.942, 10.357, 11.041], [0.029, 0.477, 6.0], [7.297, 2.7, 10.8], [1.911, 2.788, 9.375], [0.359, 4.674, 5.361], [1.594, 1.606, 12.19], [9.82, 3.483, 7.383], [4.984, 10.463, 9.764], [0.684, 6.24, 7.571], [5.187, 10.389, 12.471], [0.181, 1.954, 5.349], [3.672, 9.9, 7.653], [0.408, 6.171, 10.212], [10.15, 7.222, 5.372], [4.735, 3.82, 9.3], [7.643, 7.976, 5.45], [0.09, 5.462, 8.829], [6.54, 6.491, 7.248], [8.519, 3.264, 5.08], [6.998, 1.098, 11.113], [8.952, 9.95, 12.235], [5.299, 6.483, 8.26], [2.772, 0.63, 7.051], [6.99, 8.654, 13.971], [8.352, 9.072, 11.047], [7.267, 3.893, 7.303], [9.726, 9.904, 8.521], [7.17, 7.57, 15.171], [4.418, 3.445, 7.752], [9.18, 8.419, 5.877], [9.658, 9.838, 5.201], [4.358, 3.107, 6.181], [4.987, 6.878, 5.169], [2.139, 1.494, 8.279], [3.403, 2.952, 14.099], [1.559, 10.446, 6.209], [0.888, 8.184, 11.704], [0.732, 6.16, 5.941], [6.57, 6.749, 5.66], [5.099, 7.976, 8.881], [3.713, 6.039, 5.832], [9.44, 8.628, 7.496], [3.912, 6.239, 7.436], [7.759, 3.197, 12.267], [4.144, 9.261, 9.061], [6.735, 8.949, 11.064], [8.556, 4.02, 8.257], [9.779, 0.637, 7.445], [2.912, 2.284, 15.554], [0.98, 4.063, 8.97], [2.232, 6.563, 5.439], [1.237, 2.205, 10.728], [5.292, 5.352, 9.397], [5.84, 3.062, 10.178], [8.363, 3.113, 9.612], [10.364, 6.911, 11.525], [7.074, 5.351, 5.01], [8.817, 5.601, 8.58], [0.435, 1.859, 13.29], [9.993, 3.36, 5.772], [3.043, 1.951, 12.84], [1.626, 10.483, 11.878], [3.708, 4.437, 5.484], [0.58, 9.711, 9.425], [3.584, 1.677, 6.092], [7.972, 8.204, 16.469], [7.146, 3.866, 5.678], [3.299, 3.439, 9.927], [2.918, 8.906, 10.069], [8.565, 9.861, 9.614], [1.507, 9.334, 10.715], [5.812, 2.971, 5.448], [10.455, 2.564, 16.697], [0.698, 6.693, 23.938], [7.701, 6.692, 23.931], [4.201, 0.074, 22.46], [5.95, 2.738, 23.561], [7.7, 0.075, 22.462], [5.95, 4.209, 22.168], [9.453, 6.737, 21.975], [9.45, 2.738, 23.567], [7.716, 0.085, 20.264], [8.525, 1.844, 16.647], [7.88, 2.341, 18.822], [4.932, 0.207, 16.964], [5.952, 6.736, 21.975], [9.451, 4.209, 22.176], [5.956, 5.932, 19.723], [3.523, 7.705, 13.235], [4.45, 7.456, 18.964], [1.54, 8.672, 17.306], [7.701, 5.323, 22.458], [7.696, 3.886, 23.988], [0.793, 5.767, 20.254], [0.701, 5.325, 22.463], [9.539, 6.62, 16.487], [6.514, 1.374, 16.327], [3.155, 8.168, 16.245], [1.611, 1.445, 16.725], [2.47, 0.485, 19.67], [6.103, 5.833, 17.701], [4.327, 0.512, 20.343], [2.447, 1.489, 21.978], [2.449, 9.462, 22.177], [9.249, 1.191, 19.813], [1.795, 2.131, 18.647], [4.028, 5.551, 20.405], [0.698, 0.076, 22.463], [5.952, 1.486, 21.977], [7.955, 9.079, 18.357], [2.447, 6.74, 21.979], [4.836, 1.863, 18.124], [4.2, 5.324, 22.459], [10.459, 6.015, 12.849], [4.202, 6.69, 23.933], [9.208, 0.217, 18.04], [9.45, 9.46, 22.171], [4.201, 3.883, 23.986], [7.926, 3.447, 15.598], [5.951, 9.458, 22.171], [5.948, 1.987, 19.771], [0.422, 7.826, 15.715], [7.813, 5.27, 20.382], [0.7, 1.443, 23.938], [9.556, 5.348, 18.104], [9.35, 6.46, 19.774], [2.45, 2.737, 23.563], [5.711, 3.852, 19.477], [7.699, 9.134, 23.988], [0.697, 9.135, 23.989], [9.854, 7.942, 18.286], [7.565, 7.592, 19.575], [2.628, 7.015, 19.9], [2.449, 7.988, 23.565], [4.201, 9.132, 23.987], [0.701, 3.886, 23.991], [8.162, 6.297, 14.956], [7.701, 1.443, 23.937], [1.897, 6.692, 18.041], [4.2, 1.441, 23.932], [2.45, 4.21, 22.174], [9.45, 1.489, 21.981], [5.951, 7.986, 23.561], [9.449, 7.987, 23.561], [3.572, 5.133, 16.532], [5.012, 3.043, 14.332], [6.086, 9.526, 17.918], [8.747, 0.844, 14.946], [1.246, 4.479, 17.84], [2.585, 4.295, 13.843], [2.043, 8.922, 19.396], [2.897, 10.495, 17.652], [8.924, 7.552, 11.141], [2.082, 6.378, 14.411], [5.602, 3.729, 16.695], [6.647, 1.384, 13.857], [0.551, 0.371, 20.35], [4.819, 10.338, 15.03], [0.244, 5.177, 15.701], [4.95, 8.818, 13.791], [10.306, 10.014, 13.961], [4.425, 6.853, 17.063], [0.848, 10.264, 16.132], [5.574, 7.262, 15.413], [9.541, 4.005, 13.93]]}, "structure_after_r2SCAN": {"cell_angstrom": [10.5, 10.5, 29.0], "elements": "Si Si Si Si O Si O O O O O O O O Si O Si O O O O Si Si O Si O Si Si O Si O Si O O Si O O Si Si O Si O O O Si O Si O O O O O O O O Si O O O Si O O O O O O Si O O O Si O O O O Hf Hf Hf O O Hf O Hf O Hf O O Hf O O Hf Hf O O Hf Hf O O Hf Hf O O O O Hf O O Hf O Hf O O Hf O O O O O O O Hf O O O O Hf Hf O O O O O Hf Hf O O O O O O O O Hf Hf O O O O La O O O O La La La O O O Sn La Sn O O La", "tags": "101101010100101010011001100100000010100100011100110111110010110101011110122222222111122111122121111111221112212121212212111211212211122212122222111111111111111111111", "positions_angstrom": [[5.972, 10.551, 10.986], [0.029, 0.477, 6.0], [7.301, 2.816, 10.768], [1.881, 2.777, 9.364], [0.359, 4.674, 5.361], [1.375, 1.666, 12.168], [9.82, 3.483, 7.383], [5.178, 10.517, 9.59], [0.684, 6.24, 7.571], [4.921, 10.818, 12.189], [0.181, 1.954, 5.349], [3.672, 9.9, 7.653], [0.374, 6.055, 10.254], [10.15, 7.222, 5.372], [4.699, 3.818, 9.297], [7.643, 7.976, 5.45], [0.094, 5.444, 8.818], [6.54, 6.491, 7.248], [8.519, 3.264, 5.08], [7.098, 1.226, 11.172], [9.193, 9.858, 12.03], [5.299, 6.483, 8.26], [2.772, 0.63, 7.051], [6.636, 9.565, 13.876], [8.333, 9.133, 10.915], [7.267, 3.893, 7.303], [9.726, 9.904, 8.521], [6.767, 8.439, 15.028], [4.418, 3.445, 7.752], [9.18, 8.419, 5.877], [9.658, 9.838, 5.201], [4.358, 3.107, 6.181], [4.987, 6.878, 5.169], [2.139, 1.494, 8.279], [2.846, 3.463, 14.018], [1.559, 10.446, 6.209], [0.929, 8.142, 11.584], [0.732, 6.16, 5.941], [6.57, 6.749, 5.66], [5.087, 7.969, 8.907], [3.713, 6.039, 5.832], [9.44, 8.628, 7.496], [3.912, 6.239, 7.436], [7.612, 3.511, 12.184], [4.208, 9.319, 9.06], [6.728, 9.133, 11.182], [8.556, 4.02, 8.257], [9.779, 0.637, 7.445], [2.614, 2.766, 15.52], [1.024, 4.072, 8.895], [2.232, 6.563, 5.439], [1.098, 2.227, 10.67], [5.277, 5.342, 9.392], [5.813, 3.042, 10.151], [8.388, 3.126, 9.602], [10.256, 7.009, 11.39], [7.074, 5.351, 5.01], [8.817, 5.601, 8.58], [0.167, 1.923, 13.22], [9.993, 3.36, 5.772], [2.716, 2.328, 12.837], [1.632, 10.57, 11.89], [3.708, 4.437, 5.484], [0.55, 9.723, 9.454], [3.584, 1.677, 6.092], [7.626, 9.11, 16.255], [7.146, 3.866, 5.678], [3.278, 3.405, 9.941], [2.983, 9.1, 10.109], [8.461, 9.947, 9.496], [1.521, 9.41, 10.742], [5.812, 2.971, 5.448], [9.943, 3.288, 16.301], [0.092, 7.6, 23.773], [7.096, 7.599, 23.766], [3.595, 0.98, 22.296], [5.344, 3.645, 23.396], [7.095, 0.982, 22.297], [5.345, 5.116, 22.003], [8.847, 7.644, 21.81], [8.844, 3.644, 23.403], [7.044, 1.067, 20.115], [7.908, 2.687, 16.484], [7.348, 3.212, 18.597], [4.338, 0.993, 16.703], [5.346, 7.643, 21.81], [8.846, 5.116, 22.012], [5.372, 6.717, 19.55], [3.272, 8.15, 13.178], [3.886, 8.248, 18.783], [1.016, 9.376, 17.133], [7.095, 6.23, 22.293], [7.091, 4.792, 23.823], [0.214, 6.601, 20.1], [0.095, 6.232, 22.299], [9.06, 7.3, 16.293], [5.939, 2.17, 16.062], [2.671, 8.987, 16.066], [1.05, 2.132, 16.531], [1.863, 1.233, 19.496], [5.582, 6.656, 17.538], [3.71, 1.371, 20.178], [1.842, 2.396, 21.813], [1.844, 10.368, 22.012], [8.651, 2.059, 19.644], [1.148, 2.863, 18.421], [3.441, 6.363, 20.242], [0.093, 0.982, 22.299], [5.347, 2.393, 21.813], [7.42, 9.885, 18.13], [1.841, 7.647, 21.815], [4.354, 2.611, 17.929], [3.595, 6.231, 22.294], [10.131, 6.247, 12.794], [3.596, 7.597, 23.769], [8.613, 1.049, 17.898], [8.844, 10.367, 22.007], [3.596, 4.79, 23.821], [7.412, 4.349, 15.614], [5.346, 10.365, 22.006], [5.376, 2.77, 19.604], [-0.034, 8.494, 15.498], [7.226, 6.13, 20.221], [0.094, 2.35, 23.774], [8.993, 6.102, 17.974], [8.781, 7.289, 19.592], [1.845, 3.644, 23.399], [5.138, 4.65, 19.304], [7.093, 10.041, 23.824], [0.092, 10.042, 23.824], [9.346, 8.7, 18.091], [7.031, 8.45, 19.386], [2.053, 7.798, 19.731], [1.844, 8.895, 23.4], [3.595, 10.039, 23.823], [0.095, 4.793, 23.826], [7.697, 7.147, 14.798], [7.095, 2.35, 23.772], [1.391, 7.414, 17.859], [3.594, 2.348, 23.768], [1.845, 5.117, 22.01], [8.844, 2.396, 21.816], [5.345, 8.893, 23.396], [8.844, 8.894, 23.396], [3.106, 5.986, 16.21], [4.412, 3.891, 14.128], [5.559, 10.306, 17.6], [8.163, 1.838, 14.668], [0.664, 5.212, 17.734], [1.722, 4.588, 13.848], [1.447, 9.686, 19.232], [2.349, 11.243, 17.506], [8.871, 7.608, 10.805], [1.641, 6.938, 14.224], [5.089, 4.535, 16.509], [5.979, 2.16, 13.64], [-0.055, 1.213, 20.189], [4.281, 11.078, 14.755], [-0.178, 5.876, 15.655], [4.514, 9.479, 13.655], [9.41, 10.477, 14.123], [3.94, 7.686, 16.869], [0.204, 10.953, 16.104], [5.18, 8.174, 15.299], [9.478, 4.198, 13.903]]}, "run_times": ["melt and quench of 2 cells with the learned potential PET-MAD, 64 runs (165 atoms): 2,073 to 5,273 s each on 4 vCPUs (AMD EPYC, Intel Xeon).", "r²SCAN relaxation, 128 runs (165 atoms): 131 to 2,076 s each on 16 vCPUs (AMD EPYC, Intel Xeon).", "HSE06 single point, 4 runs (165 atoms): 405 to 463 s each on 16 vCPUs (AMD EPYC)."]}